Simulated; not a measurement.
{"formula": "La2Ga2Ge", "space_group": "C2/m", "property": "electric field gradients and quadrupole couplings", "method": {"name": "r²SCAN", "program": "dft", "known_error": "In our tests on 74 crystals, 83 quadrupole couplings of various elements lay typically 10% from the measured ones, and within 25% four times in five, though small ones can be far off."}, "notes": ["The gradients are for atoms at rest. Vzz is the tensor's principal value of largest size. A coupling is the size of eQVzz/h, for the isotope's tabulated quadrupole moment Q (Stone, IAEA, INDC(NDS)-0833, 2021). A site's number counts its element's sites in the structure's order."], "caution": "Some of these results are doubtful; see the notes after them.", "values": {"sites": {"La1": {"Vzz_1e21_V_per_m2": 8.18, "asymmetry": 0.83, "isotope": "139La", "quadrupole_coupling_size_MHz": 40.7, "highest_NQR_line_MHz": 8.09}, "La2": {"Vzz_1e21_V_per_m2": -4.26, "asymmetry": 0.33, "isotope": "139La", "quadrupole_coupling_size_MHz": 21.2, "highest_NQR_line_MHz": 4.49}, "Ga1": {"Vzz_1e21_V_per_m2": 3.9, "asymmetry": 0.56, "Vzz_axis": "along b", "isotope": "69Ga", "quadrupole_coupling_size_MHz": 16.1, "highest_NQR_line_MHz": 8.48}, "Ga2": {"Vzz_1e21_V_per_m2": -4.07, "asymmetry": 0.78, "Vzz_axis": "along b", "isotope": "69Ga", "quadrupole_coupling_size_MHz": 16.8, "highest_NQR_line_MHz": 9.24}, "Ge": {"Vzz_1e21_V_per_m2": -8.33, "asymmetry": 0.14, "isotope": "73Ge", "quadrupole_coupling_size_MHz": 39.5, "highest_NQR_line_MHz": 6.57}}}, "structure": {"cell": {"a": 11.467, "b": 4.312, "c": 11.256, "beta": 114.2}, "sites": [["La", "4i", 0.0971, 0, 0.4031], ["La", "4i", 0.2928, 0, 0.8592], ["Ga", "4i", 0.0115, 0, 0.8974], ["Ga", "4i", 0.3662, 0, 0.377], ["Ge", "4i", 0.4277, 0, 0.1824]], "relaxed_in": "r²SCAN", "starting_structure": "a calculated one from the Alexandria database"}, "ground_state": {"method": "r²SCAN", "program": "dft", "energy_above_hull_meV_per_atom": 92, "magnetic_order": "none"}, "notes_on_the_results": {"notes": ["By Löwdin's projections, Ga1's p orbital along the axis of Vzz holds 0.68 electrons, and the two across it 0.80 each on average; Ga2's p orbital along the axis of Vzz holds 0.84 electrons, and the two across it 0.70 each on average. These counts move charge from anions to cations, so they compare only between sites with like neighbours, and to about 0.03 electron. In our tests an imbalance of under 0.2 electron followed the gradient poorly.", "At La1, La2 and Ge, a coarser mesh of k-points may change the gradient by up to a quarter, or by 0.04 × 10²¹ V/m² where it is small.", "Where the asymmetry is near 1, Vzz's sign and axis say little.", "The remaining notes are on the crystal's structure and ground state.", "Another structure of this formula, one built by analogy with a form of La₂Al₂Ge, in space group Cmcm, lies 81 meV per atom below the crystal."]}, "run_times": {"this_property": ["r²SCAN single point with electric field gradients, 2 runs (10 atoms): 45 s (864 k-points) and 62 s (1,680 k-points) on 16 vCPUs (Intel Xeon).", "r²SCAN single point (10 atoms, 400 k-points): 17 s on 16 vCPUs (AMD EPYC).", "Together these used 33 vCPU-minutes."]}}